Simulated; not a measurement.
{"formula": "Eu(BH4)2", "space_group": "Pbcn", "property": "magnetic ground state among collinear orders", "method": {"name": "r²SCAN", "program": "dft", "known_error": "On compounds whose moments are Eu's in our tests, it told rightly whether a magnet has a net moment or is an antiferromagnet in 40 of 65, gave a net moment to 25 of the 51 antiferromagnets, and gave moments to all 6 that have no magnetic order. Its competing phases and elements may have used one too. Put on one zero, their energies agreed within 0.13 meV per atom in nine of ten, but about one magnetic run in fifty ended in another state."}, "notes": ["The moments are spins alone, and a site's is that within a sphere whose radius is about 0.4 of its atom's shortest bond.", "r²SCAN can make the volume of a compound of divalent Eu 5% too small.", "r²SCAN puts europium's filled 4f states too high, so the real gap may be much wider than r²SCAN's."], "caution": "Some of these results are doubtful; see the notes after them.", "values": {"magnetic_order": "ferromagnetic", "kind_of_order_is_decided_in_this_method": true, "net_moment_μB_per_formula_unit": 7.0, "magnetisation_T": 0.78, "site_moments_μB": {"Eu": 6.75}, "list_of_orders": [{"order": "parallel spins", "energy_meV_per_magnetic_atom": 0}, {"order": "spins opposed in half of the Eu–Eu pairs at 4.36 Å, half at 5.33 Å and half at 7.24 Å", "energy_meV_per_magnetic_atom": 2.2}, {"order": "spins opposed in none of the Eu–Eu pairs at 4.36 Å, half at 5.33 Å and none at 7.24 Å", "energy_meV_per_magnetic_atom": 2.5}, {"order": "spins opposed in none of the Eu–Eu pairs at 4.36 Å, half at 5.33 Å and all at 7.24 Å", "energy_meV_per_magnetic_atom": 2.5}, {"order": "spins opposed in all of the Eu–Eu pairs at 4.36 Å, all at 5.33 Å and all at 7.24 Å", "energy_meV_per_magnetic_atom": 4.4}]}, "structure": {"cell": {"a": 6.654, "b": 8.569, "c": 7.368}, "sites": [["Eu", "4c", 0, 0.1362, 0.25], ["B", "8d", 0.2546, 0.4009, 0.0938], ["H", "8d", 0.1662, 0.319, 0.985], ["H", "8d", 0.2843, -0.0372, 0.5622], ["H", "8d", 0.2094, 0.3734, 0.2509], ["H", "8d", 0.0637, 0.1228, 0.5838]], "relaxed_in": "r²SCAN", "starting_structure": "a calculated one from the Materials Project"}, "ground_state": {"method": "r²SCAN", "program": "dft", "energy_above_hull_meV_per_atom": 6}, "notes_on_the_results": {"notes": ["By their coarse meshes of k-points, the list's energies can be several meV off.", "The crystal lies 6 meV per atom above another structure of this formula, one built by analogy with a form of CaB₂H₈, in space group C2/c.", "This is the lowest state found from 13 collinear starts. The list's distances and energies, per Eu, are from rougher runs with fewer k-points, on the structure relaxed from parallel spins. With the full k-points, and relaxed only where that promised a gain, the best other state lies 2.2 meV per Eu higher. The list leaves out further states, from +4.7 up."]}}